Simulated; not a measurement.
{"formula": "Sr2PdPt3Sb4", "space_group": "P-4m2", "property": "relaxed structure and formation energy", "method": {"name": "r²SCAN", "program": "our DFT code", "known_error": "On compounds other than oxides and halides in our tests, it missed measured formation enthalpies by 0.06 eV per atom and volumes by 1.6% on average. Its competing phases and elements may have used any of our builds. Put on one zero, their energies agreed within 0.13 meV per atom in nine of ten, but about one magnetic run in fifty ended in another state."}, "notes": ["A learned potential took the relaxation's first steps, and DFT finished it. No distortion of lower symmetry was looked for, except any that an order of spins or orbitals brings, so the crystal may be unstable against one.", "The values with spin–orbit coupling rest on a further run, with no atom moved. All the others leave it out. In our tests on six compounds, our DFT code and VASP differed by 0.01 eV per atom on average in the coupling's effect on the formation energy.", "The hull is built from a list of measured and predicted phases of these elements, in the same method. Most of those were relaxed by a learned potential and then loosely by DFT, which in a few left the potential's cell as it was.", "In our tests the cohesive energies of 22 transition metals missed by 0.4 eV per atom on average, and a compound carries its elements' errors in proportion.", "The states at the Fermi level are averaged over about 0.1 eV.", "A label such as Pt1 counts that element's sites, in the structure's order.", "The formation energy is relative to fcc Sr (ferromagnetic in r²SCAN, unlike the real metal; the moments lower that metal by about 8 meV per Sr atom), fcc Pd (ferromagnetic in r²SCAN, unlike the real metal; the moments lower that metal by about 10 meV per Pd atom), fcc Pt and rhombohedral Sb.", "Our list of phases has no other structure of this formula, so none was compared."], "values": {"formation_energy_eV_per_atom": -0.86, "energy_above_hull_meV_per_atom": 0, "cohesive_energy_eV_per_atom": 4.35, "band_gap_eV": 0.0, "states_at_fermi_level_per_eV_per_atom": 0.49, "unenhanced_sommerfeld_coefficient_mJ_per_K2_per_mol_of_atoms": 1.16, "density_g_per_cm3": 9.61, "volume_Å3_per_atom": 23.4, "magnetic_order": "none", "formation_energy_with_spin_orbit_eV_per_atom": -0.836, "band_gap_with_spin_orbit_eV": 0.0, "states_at_fermi_level_with_spin_orbit_per_eV_per_atom": 0.48, "dimensions_of_bonding": 3, "is_polar": false, "nearest_neighbours_Å": {"Pt–Sb": 2.64, "Pd–Sb": 2.71, "Sr–Pd": 3.47}, "neighbours": {"Sr": "2 Pd at 3.47 Å, 6 Pt (2 at 3.47 and 4 at 3.62 Å) and 8 Sb (4 at 3.53 and 4 at 3.62 Å) [1 more Sb at 3.91 Å]", "Pd": "4 Sb at 2.71 Å, 4 Pt at 3.32 Å and 4 Sr at 3.47 Å", "Pt1": "4 Sb at 2.71 Å, 4 Pd at 3.32 Å and 4 Sr at 3.47 Å", "Pt2": "5 Sb (1 at 2.64 and 4 at 2.69 Å) and 4 Sr at 3.62 Å", "Sb1 and Sb2": "4 Pt at 2.69 Å, 4 Sb at 3.32 Å and 4 Sr at 3.62 Å", "Sb3": "3 Pt (1 at 2.64 and 2 at 2.71 Å), 2 Pd at 2.71 Å and 4 Sr at 3.53 Å [1 more Sr at 3.91 Å]"}, "lowest_mixture_of_other_formulas": [{"formula": "SrPtSb", "space_group": "I4_1md", "share_of_atoms": 0.499, "formation_energy_eV_per_atom": -1.09, "structure_is_from": "Alexandria"}, {"formula": "SrPt4Sb6", "space_group": "C2/c", "share_of_atoms": 0.36, "formation_energy_eV_per_atom": -0.691, "structure_is_by_analogy": true}, {"formula": "Pd8Sb3", "space_group": "R-3c", "share_of_atoms": 0.138, "formation_energy_eV_per_atom": -0.45, "structure_is_from": "the Materials Project"}, {"formula": "SrPt3", "space_group": "R-3m", "share_of_atoms": 0.004, "formation_energy_eV_per_atom": -0.782, "structure_is_from": "OQMD"}], "energy_above_that_mixture_meV_per_atom": -3}, "structure": {"cell": {"a": 4.691, "c": 10.634}, "sites": [["Sr", "2g", 0, 0.5, 0.2402], ["Pd", "1a", 0, 0, 0], ["Pt", "1b", 0.5, 0.5, 0], ["Pt", "2g", 0, 0.5, 0.6243], ["Sb", "1c", 0.5, 0.5, 0.5], ["Sb", "1d", 0, 0, 0.5], ["Sb", "2g", 0, 0.5, 0.8729]], "relaxed_in": "r²SCAN", "before_relaxation": {"source": "a calculated one from the Alexandria database", "space_group": "P-4m2", "cell": {"a": 4.737, "c": 10.654}, "sites": [["Sr", "2g", 0, 0.5, 0.2398], ["Pd", "1a", 0, 0, 0], ["Pt", "1b", 0.5, 0.5, 0], ["Pt", "2g", 0, 0.5, 0.6251], ["Sb", "1c", 0.5, 0.5, 0.5], ["Sb", "1d", 0, 0, 0.5], ["Sb", "2g", 0, 0.5, 0.8734]]}}, "notes_on_the_results": {"notes": ["The relaxed crystal is itself among the listed phases, one from Alexandria.", "No lower state came from starting with parallel or opposed spins."]}, "run_times": {"relaxation_and_ground_state": ["The learned potential PET-MAD, first guess at the structure, which DFT may not use (10 atoms): 14 s on 4 vCPUs (AMD EPYC).", "Our DFT code, r²SCAN single point, 10 runs: from 9 s (10 atoms, 128 k-points, light settings) to 56 s (20 atoms, 64 k-points, spin-polarised, light settings) on 4 vCPUs (AMD EPYC), summing to 4.3 min.", "Our DFT code, r²SCAN single point (20 atoms, 64 k-points, spin-polarised, light settings): 28 s on 16 vCPUs (AMD EPYC).", "Our DFT code, r²SCAN relaxation (10 atoms, 192 k-points, 5 steps): 16 s on 16 vCPUs (AMD EPYC).", "Our DFT code, r²SCAN single point with band energies (10 atoms, 196 k-points, bands at 121 k-points): 17 s on 16 vCPUs (AMD EPYC).", "Our DFT code, r²SCAN single point with density of states (10 atoms, 72 k-points, 576-point k-mesh for the density of states): 27 s on 4 vCPUs (AMD EPYC).", "Our DFT code, r²SCAN+SOC single point with density of states (10 atoms, 72 k-points, 576-point k-mesh for the density of states): 37 s on 16 vCPUs (AMD EPYC).", "Together these used 46 vCPU-minutes."]}}